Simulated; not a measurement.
{"conductor": "W (bcc)", "boundary": "Σ5 (310)[001] symmetric tilt boundary", "disorientation_deg": 36.9, "guest": "Cl", "series": ["The resistance that guests add to the Σ5 (310)[001] symmetric tilt boundary of W (bcc)", "The resistance that Cl adds to conductors' grain boundaries"], "method": "Landauer transmission at zero bias between two semi-infinite perfect crystals, from plane-wave PAW DFT in our DFT code, in r²SCAN, PBEsol, LAK (the meta-GGA of Lebeda, Aschebrock and Kümmel) and PBEsol+SOC (with spin–orbit coupling), all on one structure. The junction's potential comes from a slab of 49 atoms, with about 15 Å or more of each crystal, k-points that span 38 Å or more, a Gaussian smearing of 0.1 eV and no search for lower electronic states. Each crystal's potential comes from a bulk run of its own. The plane waves fade out smoothly around 360 eV in r²SCAN, 390 eV in PBEsol, 570 eV in LAK and 390 eV in PBEsol+SOC. The conductance per area, G, is averaged over the electrons' energies at 300 K, with the atoms at rest, and is summed over 2,025 inequivalent k-points in r²SCAN, which the program refined. With G₁ and G₂ the perfect crystals' ballistic conductances, the specific resistance is 1/G − (1/G₁ + 1/G₂)/2, a formula that takes the arriving electrons' directions to be randomised. 1 fΩ m² is 10⁻¹⁵ Ω m². Those sizes and methods are of the cell with 6.3 guests per nm². The clean boundary has the same cutoffs, in its own repeat.", "structure_found_by": "The clean boundary is flat, ordered and at 0 K. 2,115 trials on interatomic potentials, ranked by the learned potential PET-MAD, proposed its forms. r²SCAN relaxed the best in a periodic bicrystal, whose boundaries are about 13 Å apart, and this is the lowest that ended soundly, or the simplest that ties with it. It was then set between two perfect crystals at r²SCAN's lattice, which were held at the offset of that bicrystal's grains, and r²SCAN relaxed the 19 Å between them again, in a slab with about 7 Å or more of each. At 1.26 guests per nm², a learned potential proposed the guest's sites, r²SCAN relaxed 7 of them, and the lowest sound one was taken. Each denser cell starts from that site in a smaller repeat, with no new search, so it needn't be the lowest form at its coverage, and whether it would form wasn't calculated. Every cell was relaxed as a bicrystal with guests at one of its two boundaries, whose grains could part and slide, and then between perfect crystals as the clean one was. The guests are an ordered array, and not a random one. The dilute guest had no moment over 0.1 μB, so no cell has spin.", "tests": "On 15 ordered grain boundaries in 11 conductors, 25 Å of each crystal in the slab changed the resistance by at most 0.5%. Relaxing a region about 10 Å thicker around each of those boundaries changed its resistance by at most 2%. As a second code, SIESTA with TBtrans repeated 200 of our smaller ordered boundaries in PBEsol, on the same structures and by the same formula. Of those, 95 had a guest, and 183 were drawn at random. It gave no result on 2 more. Our DFT code's whole resistance differed from SIESTA's by a median 1.3%, and by at most 20%. In seven null tests, in which the guest was the host's own atom in a shaken supercell, the resistance came within 1.5% of the clean boundary's, and our margin for a real change is twice that. Without the refined run, what the guests add in the main method moved by a median 0.2% of the clean boundary's resistance, and by at most 3%, in 51 cells of 19 cases. A null test at copper's coherent twin was then 3.6% off, so without that run the margin is 7% at a boundary that reflects under a tenth.", "lab_check": "We found no usable measurement of what a known amount of an impurity adds to a boundary's resistance. On elemental metals' clean boundaries this method missed its lab check, as in earlier studies, since real polycrystals resisted up to several times as much.", "the_dilute_site": {"about": "In r²SCAN, PBEsol and RPBE, on r²SCAN's structures, scaled to each method's lattice, at a fixed length and at 0 K. A negative energy favours the boundary over the guest's lowest site in the bulk. In 20 tests, twice the area moved such an energy by about 0.04 eV on average (3 to 6% of the mean size), and by 0.2 eV at most. The lab check above isn't of these energies.", "sort": "in place of W", "distance_from_the_boundary's_plane_A": 0.9, "segregation_energy_eV": {"r²SCAN": -2.34, "PBEsol": -2.04, "RPBE": -2.06}}, "by_coverage": [{"guests_per_nm2": 1.26, "guests'_spacing_along_their_rows_and_between_those_A": [9.4, 8.5], "doubts": ["Some of these results are doubtful; see the notes after them."], "results": {"r²SCAN": {"specific_resistance_fOhm_m2": 1.37, "conductance_per_fOhm_m2": 0.3962, "perfect_crystal's_ballistic_conductance_per_fOhm_m2": 0.87, "percent_of_channels_reflected": 54.5, "program's_estimate_of_the_k_sum's_error_in_the_conductance_percent": 0.7}, "PBEsol": {"specific_resistance_fOhm_m2": 1.24, "conductance_per_fOhm_m2": 0.4367, "perfect_crystal's_ballistic_conductance_per_fOhm_m2": 0.952, "percent_of_channels_reflected": 54.1, "program's_estimate_of_the_k_sum's_error_in_the_conductance_percent": 0.7}, "LAK": {"specific_resistance_fOhm_m2": 1.69, "conductance_per_fOhm_m2": 0.3341, "perfect_crystal's_ballistic_conductance_per_fOhm_m2": 0.765, "percent_of_channels_reflected": 56.3, "program's_estimate_of_the_k_sum's_error_in_the_conductance_percent": 0.7}, "PBEsol+SOC": {"specific_resistance_fOhm_m2": 1.51, "conductance_per_fOhm_m2": 0.3641, "perfect_crystal's_ballistic_conductance_per_fOhm_m2": 0.806, "percent_of_channels_reflected": 54.8, "program's_estimate_of_the_k_sum's_error_in_the_conductance_percent": 0.9}}, "clean_boundary's_specific_resistance_fOhm_m2": {"r²SCAN": 1.13, "PBEsol": 1.03, "LAK": 1.28, "PBEsol+SOC": 1.24}, "added_resistance_fOhm_m2": {"r²SCAN": 0.24, "PBEsol": 0.21, "LAK": 0.4, "PBEsol+SOC": 0.27}, "added_as_percent_of_the_clean": {"r²SCAN": 21, "PBEsol": 21, "LAK": 31, "PBEsol+SOC": 21}, "agreement": "All 4 methods with a value have it raise the resistance, by 21% to 31%.", "in_r²SCAN": {"guest's_neighbours_within_1.25_times_its_shortest_bonds_A": {"W": [2.35, 2.36, 2.38, 2.38]}, "widening_over_the_clean_boundary_A": 0.02, "grains'_slide_from_the_start_A": 0.12, "largest_change_in_a_distance_under_3.5_A_from_the_start_A": 0.04, "guest's_Bader_charge_e": -0.8}, "notes_on_the_results": {"doubts": ["In r²SCAN and PBEsol and LAK and PBEsol+SOC this cell or the clean one lacks the second, refined self-consistent run, so their difference is less sure."]}}, {"guests_per_nm2": 3.15, "guests'_spacing_along_their_rows_and_between_those_A": [5.3, 6.0], "doubts": ["Some of these results are doubtful; see the notes after them."], "results": {"r²SCAN": {"specific_resistance_fOhm_m2": 1.65, "conductance_per_fOhm_m2": 0.3574, "perfect_crystal's_ballistic_conductance_per_fOhm_m2": 0.87, "percent_of_channels_reflected": 58.9, "program's_estimate_of_the_k_sum's_error_in_the_conductance_percent": 0.8}, "PBEsol": {"specific_resistance_fOhm_m2": 1.44, "conductance_per_fOhm_m2": 0.4018, "perfect_crystal's_ballistic_conductance_per_fOhm_m2": 0.952, "percent_of_channels_reflected": 57.8, "program's_estimate_of_the_k_sum's_error_in_the_conductance_percent": 0.7}, "LAK": {"specific_resistance_fOhm_m2": 2.14, "conductance_per_fOhm_m2": 0.2902, "perfect_crystal's_ballistic_conductance_per_fOhm_m2": 0.766, "percent_of_channels_reflected": 62.1, "program's_estimate_of_the_k_sum's_error_in_the_conductance_percent": 0.8}, "PBEsol+SOC": {"specific_resistance_fOhm_m2": 1.76, "conductance_per_fOhm_m2": 0.333, "perfect_crystal's_ballistic_conductance_per_fOhm_m2": 0.807, "percent_of_channels_reflected": 58.7, "program's_estimate_of_the_k_sum's_error_in_the_conductance_percent": 0.9}}, "clean_boundary's_specific_resistance_fOhm_m2": {"r²SCAN": 1.13, "PBEsol": 1.03, "LAK": 1.28, "PBEsol+SOC": 1.24}, "added_resistance_fOhm_m2": {"r²SCAN": 0.51, "PBEsol": 0.41, "LAK": 0.86, "PBEsol+SOC": 0.52}, "added_as_percent_of_the_clean": {"r²SCAN": 45, "PBEsol": 40, "LAK": 67, "PBEsol+SOC": 42}, "agreement": "All 4 methods with a value have it raise the resistance, by 40% to 67%.", "in_r²SCAN": {"guest's_neighbours_within_1.25_times_its_shortest_bonds_A": {"W": [2.35, 2.37, 2.38, 2.38]}, "widening_over_the_clean_boundary_A": 0.06, "grains'_slide_from_the_start_A": 0.6, "largest_change_in_a_distance_under_3.5_A_from_the_start_A": 0.45, "guest's_Bader_charge_e": -0.8}, "notes_on_the_results": {"doubts": ["From its start at the searched site the grains slid by 0.6 Å, and neighbours' distances changed by up to 0.5 Å. So the boundary has changed its form, and the added resistance includes that.", "In r²SCAN and PBEsol and LAK and PBEsol+SOC this cell or the clean one lacks the second, refined self-consistent run, so their difference is less sure."]}}, {"guests_per_nm2": 6.3, "guests'_spacing_along_their_rows_and_between_those_A": [3.2, 5.0], "doubts": ["Some of these results are doubtful; see the notes after them."], "results": {"r²SCAN": {"specific_resistance_fOhm_m2": 2.25, "conductance_per_fOhm_m2": 0.2941, "perfect_crystal's_ballistic_conductance_per_fOhm_m2": 0.87, "percent_of_channels_reflected": 66.2, "program's_estimate_of_the_k_sum's_error_in_the_conductance_percent": 0.6}, "PBEsol": {"specific_resistance_fOhm_m2": 1.95, "conductance_per_fOhm_m2": 0.3329, "perfect_crystal's_ballistic_conductance_per_fOhm_m2": 0.951, "percent_of_channels_reflected": 65.0, "program's_estimate_of_the_k_sum's_error_in_the_conductance_percent": 0.6}, "LAK": {"specific_resistance_fOhm_m2": 2.77, "conductance_per_fOhm_m2": 0.2454, "perfect_crystal's_ballistic_conductance_per_fOhm_m2": 0.765, "percent_of_channels_reflected": 67.9, "program's_estimate_of_the_k_sum's_error_in_the_conductance_percent": 0.7}, "PBEsol+SOC": {"specific_resistance_fOhm_m2": 2.29, "conductance_per_fOhm_m2": 0.2833, "perfect_crystal's_ballistic_conductance_per_fOhm_m2": 0.807, "percent_of_channels_reflected": 64.9, "program's_estimate_of_the_k_sum's_error_in_the_conductance_percent": 0.7}}, "clean_boundary's_specific_resistance_fOhm_m2": {"r²SCAN": 1.13, "PBEsol": 1.03, "LAK": 1.28, "PBEsol+SOC": 1.24}, "added_resistance_fOhm_m2": {"r²SCAN": 1.12, "PBEsol": 0.92, "LAK": 1.48, "PBEsol+SOC": 1.05}, "added_as_percent_of_the_clean": {"r²SCAN": 98, "PBEsol": 90, "LAK": 115, "PBEsol+SOC": 85}, "agreement": "All 4 methods with a value have it raise the resistance, by 85% to 115%.", "in_r²SCAN": {"guest's_neighbours_within_1.25_times_its_shortest_bonds_A": {"W": [2.42, 2.45, 2.52, 2.52]}, "widening_over_the_clean_boundary_A": 0.15, "grains'_slide_from_the_start_A": 0.65, "largest_change_in_a_distance_under_3.5_A_from_the_start_A": 0.32, "guest's_Bader_charge_e": -0.77}, "notes_on_the_results": {"doubts": ["From its start at the searched site the grains slid by 0.7 Å, and neighbours' distances changed by up to 0.3 Å. So the boundary has changed its form, and the added resistance includes that.", "In r²SCAN and PBEsol and LAK and PBEsol+SOC this cell or the clean one lacks the second, refined self-consistent run, so their difference is less sure."]}}], "the_boundary": {"about": "In r²SCAN, for the clean boundary in the periodic bicrystal. A bond joins atoms within 3.83 Å. An atom is disturbed if its neighbours lie, as a root mean square, over a tenth of the shortest bond from their places in either grain.", "lattice_constants_A": [3.169, 3.169, 3.169], "energy_J_m2": 2.387, "excess_volume_A3_per_A2": 0.31, "repeat's_area_A2": 15.9, "the_boundary's_plane_is": "no mirror or glide plane", "disturbed_atoms_per_nm2": 31.5, "net_bonds_missing_per_nm2": 12.6, "shortest_distances_A": {"bicrystal": {"W–W": 2.57}, "bulk": {"W–W": 2.74}}}, "structure_at_6.3_guests_per_nm2": {"guest's_place_among_the_atoms_between_counted_from_0": 8, "repeat_in_the_plane_A": [[3.169, 0.0, 0.0], [1.5845, 5.0106, 0.0]], "lower_crystal": {"fills_the_heights_below_A": 3.651, "vectors_A": [[3.169, 0.0, 0.0], [-1.5845, 5.0106, 0.0], [-1.5845, 2.0042, 1.0021]], "atoms_A": [["W", 3.465, 3.496, 7.158]]}, "atoms_between_A": [["W", 3.465, 2.492, 4.148], ["W", 1.88, 4.502, 5.159], ["W", 1.88, 1.486, 6.155], ["W", 3.464, 3.48, 7.14], ["W", 0.295, 0.475, 8.177], ["W", 1.879, 2.516, 9.133], ["W", 3.464, 4.507, 10.139], ["W", 3.463, 1.416, 11.098], ["Cl", 1.879, 2.837, 12.442], ["W", 1.878, 0.729, 13.69], ["W", 1.878, 3.72, 14.694], ["W", 3.462, 1.702, 15.641], ["W", 3.462, 4.699, 16.658], ["W", 1.877, 2.701, 17.662], ["W", 0.292, 0.709, 18.652], ["W", 3.461, 3.715, 19.656], ["W", 1.877, 1.708, 20.661], ["W", 1.877, 4.716, 21.661], ["W", 3.461, 2.714, 22.665]], "upper_crystal": {"fills_the_heights_above_A": 23.167, "vectors_A": [[-3.169, 0.0, 0.0], [1.5845, -5.0106, 0.0], [1.5845, -2.0042, 1.0021]], "atoms_A": [["W", 3.461, 3.718, 19.659]]}}, "run_times": ["r²SCAN relaxation between two leads, in our DFT code, 2 runs (33 atoms): 33 to 94 s each on 16 vCPUs (AMD EPYC).", "r²SCAN relaxation of a bicrystal and its third vector, in our DFT code (130 atoms): 141 s on 32 vCPUs (AMD EPYC).", "r²SCAN relaxation of a bicrystal and its third vector, in our DFT code (130 atoms): 16 s on one H100.", "r²SCAN relaxation between two leads, in our DFT code, 2 runs (66 to 165 atoms): 65 to 488 s each on 32 vCPUs (AMD EPYC).", "r²SCAN transmission in our DFT code, 2 runs (98 to 245 atoms): 2,817 to 4,869 s each on 32 vCPUs (AMD EPYC, Intel Xeon).", "PBEsol transmission in our DFT code, 2 runs (98 to 245 atoms): 1,425 to 6,455 s each on 32 vCPUs (AMD EPYC).", "LAK transmission in our DFT code, in which at least one calculation stopped for want of memory (245 atoms): 658 s on 32 vCPUs (AMD EPYC).", "LAK transmission in our DFT code (245 atoms): 534 s on one H100.", "PBEsol+SOC transmission in our DFT code, 2 runs (98 to 245 atoms): 492 to 3,245 s each on one H100.", "r²SCAN transmission in our DFT code, 2 runs (49 atoms): 934 to 1,304 s each on 16 vCPUs (AMD EPYC, Intel Xeon 6975P-C).", "PBEsol transmission in our DFT code, 2 runs (49 atoms): 1,462 to 2,410 s each on 16 vCPUs (AMD EPYC, Intel Xeon).", "LAK transmission in our DFT code, 2 runs (49 atoms): 1,661 to 2,109 s each on 16 vCPUs (AMD EPYC, AMD EPYC 9755).", "PBEsol+SOC transmission in our DFT code, 2 runs (49 atoms): 3,031 to 7,745 s each on 32 vCPUs (AMD EPYC, Intel Xeon).", "r²SCAN relaxation of a bicrystal and its third vector, in our DFT code, 4 runs (26 to 52 atoms): 27 to 255 s each on 16 vCPUs (AMD EPYC 9755, Intel Xeon).", "LAK transmission in our DFT code (98 atoms): 1,446 s on 32 vCPUs (AMD EPYC)."]}